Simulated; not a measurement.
{"formula": "Tl2CuNpCl8", "space_group": "P2/m", "property": "relaxed structure and formation energy", "method": {"name": "r²SCAN+rVV10", "program": "dft", "known_error": "On compounds of Pa to Cm in our tests, with or without rVV10, it missed over 50 measured formation enthalpies by 0.07 to 0.08 eV per atom and 147 volumes by 2.2% on average."}, "notes": ["A learned potential took the relaxation's first steps, and DFT finished it. No distortion of lower symmetry was looked for, except any that an order of spins or orbitals brings, so the crystal may be unstable against one.", "The values with spin–orbit coupling rest on a further run, with no atom moved and the spins started along c. All the others leave it out. With Pa to Cm we haven't tested the coupling's effect on the formation energy against measurement, and it can differ much between functionals and between programs.", "The hull is built from a list of measured and predicted phases of these elements, in the same method. Most of those were relaxed by a learned potential and then loosely by DFT, which in a few left the potential's cell as it was.", "In our tests the cohesive energies of 22 transition metals missed by 0.4 eV per atom on average, and a compound carries its elements' errors in proportion.", "In our tests the cohesive energies of Th to Cm missed by up to 1 eV per atom.", "Without spin–orbit coupling, which lowers free atoms of Tl, Pb, Bi and Po, the cohesive energy is too high.", "A label such as Cl1 counts that element's sites, in the structure's order.", "The formation energy is relative to hcp Tl, fcc Cu, α-Np and Cl₂ molecules.", "Our list of phases has no other structure of this formula, so none was compared.", "r²SCAN binds monovalent Cu in halides too weakly against divalent Cu and the metal, by 0.3 to 0.5 eV for each Cu atom in our tests against measurement. So it makes the real CuCl, CuBr and CuI unstable, and halides with less Cu too stable.", "A partly filled 5f shell has several states in r²SCAN, and a calculation can end in one that is up to 0.1 eV per atom above the lowest, with another gap and another ranking of the magnetic orders.", "The moments on neptunium are the spins alone, without the orbital moment, which opposes the spin and is usually as large or larger. The real moments on neptunium, and their order, may be quite different, or they may vanish.", "Neptunium has no stable isotope, so this crystal is radioactive.", "Its gap is called direct or indirect in the zone of the magnetic cell, which is twice as large as the crystal's primitive cell and folds its bands. r²SCAN puts the filled 5f levels of neptunium too high and the empty ones too low, so the real gap may be much wider than r²SCAN's, as it was by 1.5 to 2 eV in our tests of three dioxides.", "r²SCAN+rVV10 can choose the wrong magnetic order, or give one to a crystal that really has none."], "caution": "Some of these results are doubtful; see the notes after them.", "values": {"formation_energy_eV_per_atom": -1.469, "energy_above_hull_meV_per_atom": 92, "cohesive_energy_eV_per_atom": 3.49, "band_gap_eV": 0.57, "gap_is_direct": true, "least_direct_gap_eV": 0.57, "density_g_per_cm3": 4.75, "volume_Å3_per_atom": 28.91, "magnetic_order": "antiferromagnetic", "kind_of_order_is_decided_in_this_method": true, "net_moment_μB_per_formula_unit": 0.0, "formation_energy_with_spin_orbit_eV_per_atom": -1.437, "band_gap_with_spin_orbit_eV": 0.49, "dimensions_of_bonding": 3, "is_polar": false, "nearest_neighbours_Å": {"Cu–Cl": 2.19, "Np–Cl": 2.6, "Tl–Cl": 3.08}, "neighbours": {"Tl": "6 Cl (2 at 3.08, 2 at 3.13 and 2 at 3.17 Å) and 1 Tl at 3.49 Å [TlCl₆ octahedron, angles 79 to 112°]", "Cu": "6 Cl (2 at 2.19 and 4 at 2.67 Å, the nearest two 180° apart) [CuCl₆ octahedron, uneven bonds, angles 84 to 96°]", "Np": "6 Cl (2 at 2.60 and 4 at 2.62 Å) [NpCl₆ octahedron, angles 85 to 95°]", "Cl1": "1 Cu at 2.19 Å and 2 Tl at 3.13 Å", "Cl2": "1 Np at 2.60 Å and 2 Tl at 3.08 Å", "Cl3": "1 Np at 2.62 Å, 1 Cu at 2.67 Å and 1 Tl at 3.17 Å"}, "shortest_distances_of_other_pairs_Å": {"Cu–Np": 3.92}, "lowest_mixture_of_other_formulas": [{"formula": "Tl2NpCl6", "space_group": "P2_1/c", "share_of_atoms": 0.75, "formation_energy_eV_per_atom": -1.813, "structure_is_from": "Alexandria"}, {"formula": "CuCl2", "space_group": "C2/m", "share_of_atoms": 0.25, "formation_energy_eV_per_atom": -0.804, "structure_is_from": "the Materials Project"}], "energy_above_that_mixture_meV_per_atom": 92}, "structure": {"cell": {"a": 6.96, "b": 7.83, "c": 6.368, "beta": 91.8}, "sites": [["Tl", "2i", 0, 0.2231, 0], ["Cu", "1g", 0.5, 0, 0.5], ["Np", "1h", 0.5, 0.5, 0.5], ["Cl", "2m", 0.2184, 0, 0.3373], ["Cl", "2n", 0.1707, 0.5, 0.2955], ["Cl", "4o", 0.3821, 0.2541, 0.7439]], "relaxed_in": "r²SCAN+rVV10", "before_relaxation": {"source": "a calculated one from the Alexandria database", "space_group": "P2/m", "cell": {"a": 6.508, "b": 10.031, "c": 6.587, "beta": 99.18}, "sites": [["Tl", "2i", 0, 0.2319, 0], ["Cu", "1g", 0.5, 0, 0.5], ["Np", "1h", 0.5, 0.5, 0.5], ["Cl", "2m", 0.2246, 0, 0.2798], ["Cl", "2n", 0.1475, 0.5, 0.2646], ["Cl", "4o", 0.3746, 0.3174, 0.717]]}}, "notes_on_the_results": {"notes": ["The crystal's relaxation moved far from the starting structure.", "Through its 6 Cl, Tl shares edges with 2 Tl, and corners with 4 Cu and 4 Np. Through its 6 Cl, Cu shares edges with 2 Np, and corners with 8 Tl. Through its 6 Cl, Np shares edges with 2 Cu, and corners with 8 Tl.", "Spin–orbit coupling changes the gap by at most a third, and on average narrows the direct gaps by under a third of the least one, so the bands are taken not to be inverted by it."]}, "run_times": {"relaxation_and_ground_state": ["The learned potential PET-OMat, first guess at the structure, which DFT may not use (12 atoms): 10 s on 4 vCPUs (AMD EPYC).", "r²SCAN+rVV10 single point, 26 runs (spin-polarised): from 29 s (12 atoms, 60 k-points, light settings) to 14 min (24 atoms, 36 k-points, light settings) on 16 vCPUs (Intel Xeon), summing to 55 min.", "r²SCAN+rVV10 single point (12 atoms, 60 k-points, light settings): 53 s on 4 vCPUs (Intel Xeon).", "r²SCAN+rVV10 relaxation, with its SCF unconverged (12 atoms, 100 k-points, spin-polarised): 4.1 min on 16 vCPUs (Intel Xeon).", "r²SCAN+rVV10 relaxation (12 atoms, 100 k-points, spin-polarised, 24 steps): 63 min on 32 vCPUs (Intel Xeon).", "r²SCAN+rVV10 relaxation, 3 runs (spin-polarised, 2 steps): from 1.7 min (12 atoms, 60 k-points) to 2.5 min (24 atoms, 54 k-points) on 16 vCPUs (Intel Xeon), summing to 6.6 min.", "r²SCAN+rVV10 single point with band energies, 4 runs (24 atoms, spin-polarised): from 1.9 min (16 k-points, bands at 11 k-points) to 3.9 min (54 k-points, bands at 92 k-points) on 16 vCPUs (Intel Xeon), summing to 11 min.", "r²SCAN+rVV10+SOC single point with band energies, 2 runs (24 atoms, 16 k-points): 11 min (bands at 11 k-points) and 65 min (with a search for the band edges over many further k-points) on 16 vCPUs (Intel Xeon).", "Together these used 74 vCPU-hours."]}}